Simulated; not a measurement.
{"formula": "BeTe", "space_group": "F-43m", "property": "relaxed structure and formation energy", "method": {"name": "r²SCAN", "program": "our DFT code", "known_error": "On compounds other than oxides and halides in our tests, it missed measured formation enthalpies by 0.06 eV per atom and volumes by 1.6% on average. Its competing phases and elements may have used one too. Put on one zero, their energies agreed within 0.13 meV per atom in nine of ten, but about one magnetic run in fifty ended in another state."}, "notes": ["A learned potential took the relaxation's first steps, and DFT finished it. No distortion of lower symmetry was looked for, except any that an order of spins or orbitals brings, so the crystal may be unstable against one.", "The values with spin–orbit coupling rest on a further run, with no atom moved. All the others leave it out. In our tests on six compounds, our DFT code and VASP differed by 0.01 eV per atom on average in the coupling's effect on the formation energy.", "The hull is built from a list of measured and predicted phases of these elements, in the same method. Most of those were relaxed by a learned potential and then loosely by DFT, which in a few left the potential's cell as it was.", "The formation energy is relative to hcp Be and trigonal Te.", "The list of phases keeps few compounds that are far from stable, so others may well be bound, and the lowest mixture would then be lower.", "The gap in r²SCAN is typically 20 to 30% too narrow, by our tests.", "With spin–orbit coupling a gap in r²SCAN is usually too narrow, so it needn't be nearer the real one than the gap without."], "structure": {"cell": {"a": 5.658}, "sites": [["Be", "4a", 0, 0, 0], ["Te", "4c", 0.25, 0.25, 0.25]], "relaxed_in": "r²SCAN", "before_relaxation": {"source": "a calculated one from the Materials Project", "space_group": "F-43m", "cell": {"a": 5.663}, "sites": [["Be", "4a", 0, 0, 0], ["Te", "4c", 0.25, 0.25, 0.25]]}}, "values": {"formation_energy_eV_per_atom": -0.465, "energy_above_hull_meV_per_atom": 0, "cohesive_energy_eV_per_atom": 3.5, "band_gap_eV": 2.38, "gap_is_direct": false, "least_direct_gap_eV": 4.04, "density_g_per_cm3": 5.01, "volume_Å3_per_atom": 22.64, "magnetic_order": "none", "formation_energy_with_spin_orbit_eV_per_atom": -0.454, "band_gap_with_spin_orbit_eV": 2.09, "least_direct_gap_with_spin_orbit_eV": 3.72, "dimensions_of_bonding": 3, "is_polar": false, "nearest_neighbours_Å": {"Be–Te": 2.45}, "neighbours": {"Be": "4 Te at 2.45 Å [BeTe₄ tetrahedron]", "Te": "4 Be at 2.45 Å"}, "lowest_mixture_of_other_formulas": [{"formula": "Be", "share_of_atoms": 0.5}, {"formula": "Te", "share_of_atoms": 0.5}], "energy_above_that_mixture_meV_per_atom": -465}, "measured": ["The measured band gap is about 2.7 eV, an indirect gap, at about 300 K, on a bulk sample, taken here to be of the form with space group F-43m (quoted by Woods-Robinson et al., arXiv:1910.08153, 2019).", "The measured least direct gap is about 4.1 eV, at room temperature (quoted by Woods-Robinson et al., arXiv:1910.08153, 2019).", "The measured bulk modulus is 66.8 GPa (quoted by Rai et al., Fizika i Tekhnika Poluprovodnikov, 2014).", "The measured highest Raman-active phonon that isn't an LO mode is about 461 cm⁻¹, by Raman scattering, on a film (quoted by Shoker et al., Scientific Reports, 2022).", "A measured gap includes the effects of vibrations and of spin–orbit coupling, which usually narrow it, and an optical one is lower again by the exciton's binding. Where the gap is indirect, a value that isn't said to be direct or indirect may be the lowest direct gap.", "Measured: band gap 2.8 eV (zinc blende, 300 K, indirect, optical reflection).", "Measured: band gap 2.8 eV.", "Measured: cohesive energy 661 kJ/mol (heats of formation).", "Measured: cohesive energy 661 kJ/mol, or 3.43 eV per atom (heats of formation).", "Measured: density 5.09 g/cm³ (zincblende, calculated density).", "Measured: density 5.09 g/cm³ (zincblende, calculated (X-ray) density).", "Measured: smallest direct gap 4.1 eV (298 K)."], "notes_on_the_results": {"notes": ["Through its 4 Te, Be shares corners with 12 Be (Be–Te–Be 109°).", "Another structure of this formula, one from the Materials Project in space group P6_3mc, lies 7 meV per atom above the crystal.", "The relaxed crystal is itself among the listed phases, one from the Materials Project, and the Materials Project or the COD lists a sample in its space group.", "No moments survive from a start with parallel spins.", "The band gap is indirect, from Γ to X. The least direct gap lies at Γ."]}, "run_times": {"relaxation_and_ground_state": ["Our DFT code, r²SCAN single point, 3 runs (2 atoms): from 3 s (5×5×5 k-mesh) to 4 s (9×9×9 k-mesh) on 4 vCPUs (Intel Xeon), summing to 11 s.", "Our DFT code, r²SCAN relaxation (2 atoms, 6×6×6 k-mesh, 4 steps): 5 s on 4 vCPUs (Intel Xeon).", "Our DFT code, r²SCAN single point with band energies, 2 runs (2 atoms, 6×6×6 k-mesh): 4 s (bands at 5 k-points) and 6 s (bands at 52 k-points) on 4 vCPUs (Intel Xeon).", "Our DFT code, r²SCAN+SOC single point with band energies, 2 runs (2 atoms, 5×5×5 k-mesh): 4 s (bands at 9 k-points) and 5 s (with a search for the band edges over many further k-points) on 4 vCPUs (Intel Xeon).", "Together these used 2.3 vCPU-minutes."]}}